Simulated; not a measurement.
{"formula": "Mg(OH)2", "space_group": "P-3m1", "property": "the elastic constants, and the bulk, shear and Young's moduli, in HSE06+D3", "method": {"name": "small strains in HSE06, starting from the crystal as relaxed in HSE06+D3", "program": "dft", "run_in": "HSE06+D3", "as_run": ["The DFT code strained the relaxed crystal in HSE06+D3. Its stresses are corrected for a coarse k-mesh by runs of r²SCAN+rVV10."], "by_quantity": ["bulk modulus: HSE06+D3, Hill's mean"], "in_general": "The crystal is relaxed in HSE06, with D3 dispersion if its ground state is in HSE06+D3 or has layers, chains or molecules, and strained slightly along each independent direction, in its magnetic order. Each cell's atoms are relaxed on a coarse k-mesh, and r²SCAN's change of stress on a fine one corrects for that, except in magnetic, correlated or nearly gapless insulators. The moduli are Hill's means at 0 K. The DFT code relaxes the crystal and each strained cell's atoms, and gives the stresses. Our own scripts combine them and fit the constants."}, "notes": ["The DFT code strained the relaxed crystal in HSE06+D3. Its stresses are corrected for a coarse k-mesh by runs of r²SCAN+rVV10."], "values": {"bulk_modulus_in_HSE06+D3_in_GPa": 61, "shear_modulus_in_HSE06+D3_in_GPa": 46, "Young's_modulus_in_HSE06+D3_in_GPa": 111}, "structure": {"cell": {"a": 3.119, "c": 4.582}, "sites": [["Mg", "1a", 0, 0, 0], ["O", "2d", "1/3", "2/3", 0.2259], ["H", "2d", "1/3", "2/3", 0.4346]], "relaxed_in": "HSE06+D3", "starting_structure": "a measured one from the Crystallography Open Database"}, "notes_on_the_results": {"notes": ["Elastic constants in GPa (atoms relaxed under strains of about 1%, x along a and y in the plane of a and b): C₁₁ = 179, C₁₂ = 50.8, C₁₃ = 15.4, C₃₃ = 81.1, C₄₄ = 32.1, C₁₄ = −1.9.", "A polycrystal, by Hill's mean: bulk modulus 60.9 GPa, shear modulus 46.3 GPa, Young's modulus 111 GPa, Poisson's ratio 0.20.", "Held at the hybrid's lattice and not its own, and with its atoms relaxed, r²SCAN+rVV10 gives a bulk modulus of 66.6 GPa and a shear modulus of 48.0 GPa."]}, "run_times": {"this_calculation": ["r²SCAN+rVV10 relaxation in a fixed cell for the elastic constants, 5 runs (5 atoms, 486 k-points): from 7 s (3 steps) to 17 s (5 steps) on 4 vCPUs (Intel Xeon), summing to 70 s.", "HSE06+D3 relaxation in a fixed cell for the elastic constants, 4 runs (5 atoms, 100 k-points): from 4 s (1 step) to 6 s (2 steps) on 16 vCPUs (Intel Xeon), summing to 18 s.", "r²SCAN+rVV10 single point for the elastic constants, 8 runs (5 atoms): from 7 s (100 k-points) to 10 s (486 k-points) on 4 vCPUs (Intel Xeon), summing to 65 s.", "Together these used 14 vCPU-minutes."]}}